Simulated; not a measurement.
{"formula": "Rb2Sn3Cl8", "space_group": "C2/m", "property": "Mössbauer parameters", "of": {"nucleus": "119Sn"}, "method": {"name": "r²SCAN+rVV10", "program": "dft", "known_error": "In our tests its isomer shifts missed 27 measured ones by 0.12 mm/s on average, and its splittings were typically a quarter off, and too large for tin(II)."}, "notes": ["The parameters are for atoms at rest. Velocities are for the γ ray of 23.87 keV. The splitting has the sign of eQVzz, for the excited level's tabulated quadrupole moment Q of −132 mb (Stone, IAEA, INDC(NDS)-0833, 2021). A site's number counts its element's sites in the structure's order.", "The isomer shift is against CaSnO₃ or SnO₂, from the density at the nucleus by a straight line that is fitted to the measured shifts of 27 sites. How well it ranks similar crystals hasn't been tested.", "Spin–orbit coupling is left out, which can move the gradients at and beside Sn. In our tests it moved some heavy elements' by next to nothing, and Bi's in Bi₂Se₃ by over half.", "Where the asymmetry is near 1, the signs and Vzz's axis say little.", "The remaining notes are on the crystal's structure and ground state.", "The gap of a halide in r²SCAN+rVV10 is typically 25 to 35% too narrow, by our tests."], "caution": "The crystal's structure or ground state is in some doubt; see the notes after the results.", "values": {"sites": {"Sn1": {"isomer_shift_mm_per_s": 4.4, "quadrupole_splitting_mm_per_s": -0.18, "Vzz_1e21_V_per_m2": 2.01, "asymmetry": 0.78, "Vzz_axis": "along b"}, "Sn2": {"isomer_shift_mm_per_s": 4.05, "quadrupole_splitting_mm_per_s": 0.56, "Vzz_1e21_V_per_m2": 5.88, "asymmetry": 0.98}}, "mean_isomer_shift_mm_per_s": 4.17}, "structure": {"cell": {"a": 15.581, "b": 7.58, "c": 7.582, "beta": 108.7}, "sites": [["Rb", "4i", 0.2663, 0, 0.8029], ["Sn", "2a", 0, 0, 0], ["Sn", "4h", 0, 0.2346, 0.5], ["Cl", "4i", 0.1331, 0, 0.3603], ["Cl", "4i", 0.399, 0, 0.551], ["Cl", "8j", 0.105, 0.2489, 0.8744]], "relaxed_in": "r²SCAN+rVV10", "starting_structure": "a calculated one from the Alexandria database"}, "ground_state": {"method": "r²SCAN+rVV10", "program": "dft", "energy_above_hull_meV_per_atom": 82, "magnetic_order": "none"}, "notes_on_the_results": {"notes": ["At Sn2 the asymmetry is so near 1 that the quadrupole splitting and Vzz have no sign.", "By Löwdin's projections, Sn1's valence shell holds 1.97 s and 1.30 p electrons, of which the p orbital along the axis of Vzz holds 0.42 electrons, and the two across it 0.44 each on average; Sn2's valence shell holds 1.89 s and 1.40 p electrons, of which the p orbital along the axis of Vzz holds 0.51 electrons, and the two across it 0.44 each on average. These counts move charge from anions to cations, so they compare only between sites with like neighbours, and to about 0.03 electron. In our tests an imbalance of under 0.2 electron followed the gradient poorly. In a few test crystals an s electron was worth about +3.6 mm/s of shift, and a p electron −0.4.", "The remaining notes are on the crystal's structure and ground state.", "The crystal's relaxation moved far from the starting structure."]}, "run_times": {"this_property": ["r²SCAN+rVV10 single point with electric field gradients (13 atoms, 96 k-points): 5 s on 16 vCPUs (AMD EPYC).", "r²SCAN+rVV10 single point (13 atoms, 96 k-points): 10 s on 16 vCPUs (AMD EPYC).", "Together these used 4.0 vCPU-minutes."]}}